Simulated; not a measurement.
{"reaction": "GeH(NMe2)3 → Ge(NMe2)3 + H", "what": "Loss of H from tris(dimethylamino)germane as a radical, in the gas", "ligands": {"NMe2": "dimethylamido"}, "about": "Each species is calculated as one uncharged molecule in vacuum, in its lowest form found, whatever its form in a real solid, liquid or vapour. Molecules are chosen to fill series, and some have never been made.", "series": ["Loss of H from MH(NMe2)3 as a radical, in the gas", "Loss of X from Ge(NMe2)3X as a radical, in the gas", "Loss of H from GeHZ3 as a radical, in the gas", "Loss of H from GeHₙ(NMe2)₄₋ₙ as a radical, in the gas"], "method": {"program": "The DFT code, in Gaussian basis sets, with all electrons and scalar relativity (X2C).", "structures": "Shapes, conformers and spins were searched with the learned potential OrbMol-v2. The lowest few of each spin were then relaxed in PBE0-D3(BJ), which also gave the harmonic vibrations. That used x2c-TZVPPall on C and H, and the energies' basis on other atoms.", "energies": "Single points on those structures, each with a search for lower electronic states, in x2c-TZVPPall (quadruple zeta from K on) with added diffuse functions, and with no counterpoise correction. Open shells are unrestricted, and so is a singlet where that lowers it. Each species has the spin that is lowest in ωB97M-V, which is the main method. ωB97M(2) is a double hybrid.", "CCSD(T)": "On restricted Hartree–Fock orbitals, in x2c-TZVPPall, plus MP2's change on going to x2c-QZVPPall with added diffuse functions. Hf to Hg instead have cc-pwCVTZ-PP and cc-pwCVQZ-PP, with core potentials. The valence is correlated, with any shells just under it, and the rest is frozen. It isn't extrapolated to a complete basis.", "thermal_terms": "An ideal gas at 1 bar, of rigid rotors with PBE0-D3(BJ)'s unscaled harmonic vibrations. The entropy of modes under about 100 cm⁻¹ is damped by Grimme's formula. Only one conformer counts, so entropies and free energies of floppy molecules are rough. All the methods share these terms, and the spin–orbit shift.", "charges_and_bond_orders": "Intrinsic charges and spin populations come from the DFT code's own form of intrinsic atomic orbitals, and bond orders are Wiberg–Mayer indices in similar orbitals.", "spin_orbit_coupling": "Only degenerate radicals' first-order lowering is counted, from their PBE0 orbitals, or for a free atom from the DFT code's built-in PBE atom."}, "check_against_measurements": "On 36 measured main-group bond enthalpies (nearly all to H, halogens or alkyls, and none of them to Ga or In), ωB97M-V is off by a mean of 10 kJ/mol (3.1%), and passes the marks that were set beforehand. Its changes between like molecules are 18% off, and 40 of the 40 clear ones have the right sign. The other methods' mean errors are PBE0-D3(BJ) 4.7% on 39, r²SCAN-D4 5.4% on 39, ωB97M(2) 3.3%, CCSD(T) 3.3% on 38. Cases that the two ωB97M functionals were probably fitted to don't count for those.", "check_of_the_search": "Of 139 random reactions that were searched again, with 2.5 times the effort and other random starts, 0 of 263 species and 2 of 32 saddles came out over 4 kJ/mol lower. The largest fall in a barrier was 41 kJ/mol (13%). The reaction enthalpies moved by a mean of 0.1 kJ/mol (0.04%). That leaves out 1 whose repeat hadn't ended.", "products_less_reactants": {"enthalpy_at_298_K_kJ_per_mol": {"ωB97M-V": 335.5, "PBE0-D3(BJ)": 318.6, "r²SCAN-D4": 308.3, "ωB97M(2)": 338.5, "CCSD(T)": 341.4}, "agreement": "The 5 values agree on its sign. They span 33 kJ/mol, or 10% of ωB97M-V's.", "its_parts_kJ_per_mol": {"ωB97M-V electronic energy": 353.3, "spin–orbit shift": 0.0, "PBE0-D3(BJ) zero-point energy": -23.7, "heating to 298 K": 5.9}, "PBE0-D3(BJ)_entropy_at_298_K_J_per_mol_K": 116, "ωB97M-V_Gibbs_energy_at_1_bar_kJ_per_mol": {"298 K": 301, "500 K": 276, "700 K": 251}, "D3(BJ)_dispersion's_part_of_PBE0's_value_kJ_per_mol": 3.7}, "the_broken_bond_in_PBE0-D3(BJ)": {"ligand": "H", "distances_Å": {"Ge–H": 1.536}, "bond_order": 0.87, "relaxed_force_constant_N_per_m": 258, "ligand's_intrinsic_charge_e": -0.13, "ligand's_Bader_charge_e": -0.37, "electronic_energy_to_part_the_unrelaxed_fragments_kJ_per_mol": 355, "their_relaxation_afterwards_kJ_per_mol": {"the rest": -19, "the ligand": 0}}, "ceilings_on_the_rate": {"method": "A rough ceiling, as no path was searched: the equilibrium constant, times the rate at which the two products would rejoin if every collision of hard spheres 5 Å across did so, and at most kT/h. A barrier to rejoining, a change of spin or the need to line up makes the real rate lower, perhaps by powers of ten. It's the forward rate alone, in the high-pressure limit, so a small molecule at a reactor's pressure can be far slower, and a surface far faster. The rates aren't checked against measurements, and an error of 10 kJ/mol changes one 8-fold at 300 °C. The methods share their entropies, whose error can be tenfold too, and isn't in the spread.", "200 °C": {"log10_of_the_rate_per_s": {"ωB97M-V": -20.3, "PBE0-D3(BJ)": -18.4, "r²SCAN-D4": -17.3, "ωB97M(2)": -20.6, "CCSD(T)": -20.9}, "spread_across_methods_in_powers_of_ten": 3.7, "in_ωB97M-V": {"set_by": "the products' parting", "ΔH_kJ_per_mol": 338, "log10_of_the_prefactor_of_exp(−ΔH/RT)_per_s": 17.0}}, "300 °C": {"log10_of_the_rate_per_s": {"ωB97M-V": -13.8, "PBE0-D3(BJ)": -12.2, "r²SCAN-D4": -11.3, "ωB97M(2)": -14.1, "CCSD(T)": -14.3}, "spread_across_methods_in_powers_of_ten": 3.0, "in_ωB97M-V": {"set_by": "the products' parting", "ΔH_kJ_per_mol": 339, "log10_of_the_prefactor_of_exp(−ΔH/RT)_per_s": 17.1}}, "400 °C": {"log10_of_the_rate_per_s": {"ωB97M-V": -9.2, "PBE0-D3(BJ)": -7.9, "r²SCAN-D4": -7.1, "ωB97M(2)": -9.4, "CCSD(T)": -9.7}, "spread_across_methods_in_powers_of_ten": 2.6, "in_ωB97M-V": {"set_by": "the products' parting", "ΔH_kJ_per_mol": 340, "log10_of_the_prefactor_of_exp(−ΔH/RT)_per_s": 17.1}}}, "species": [{"species": "GeH(NMe2)3", "name": "tris(dimethylamino)germane", "formula": "C6H19GeN3", "spin": "singlet", "starts_relaxed": {"by the learned potential": 32, "by DFT, until clearly higher": 3}, "in_PBE0-D3(BJ)": {"bonds_to_the_centre": [{"ligand": "H", "count": 1, "distances_Å": {"Ge–H": 1.536}, "bond_order": 0.87, "relaxed_force_constant_N_per_m": 258, "ligand's_intrinsic_charge_e": -0.13}, {"ligand": "NMe2", "count": 3, "distances_Å": {"Ge–N": 1.831}, "bond_order": 0.84, "relaxed_force_constant_N_per_m": 312, "ligand's_intrinsic_charge_e": -0.33}], "angles_degrees": {"H–Ge–N": [106, 119], "N–Ge–N": [104, 119]}, "centre's_charge_e": {"intrinsic": 1.1, "Bader": 2.01}, "dipole_moment_D": 0.42, "highest_filled_level_eV": -5.76, "orbital_gap_eV": 5.52, "zero_point_energy_kJ_per_mol": 668.6, "entropy_at_298_K_J_per_mol_K": 506, "strongest_harmonic_infrared_bands_[cm⁻¹,km/mol]": [[998, 296], [1247, 156], [2105, 137], [2962, 573], [3020, 311]], "atoms_Å": "Ge 0.000 0.000 0.000; H -1.090 0.858 -0.660; C 0.047 -2.705 0.822; N -0.746 -1.655 0.233; C -1.686 -2.134 -0.747; H -0.596 -3.418 1.353; H 0.750 -2.288 1.545; H 0.622 -3.276 0.077; H -1.205 -2.672 -1.580; H -2.403 -2.825 -0.287; H -2.256 -1.303 -1.169; C -0.257 0.235 2.796; N 0.600 0.457 1.658; C 1.443 1.618 1.804; H 0.344 0.035 3.692; H -0.897 1.103 3.020; H -0.903 -0.626 2.622; H 2.040 1.770 0.904; H 2.128 1.487 2.650; H 0.867 2.538 1.991; C 2.672 -0.564 -0.724; N 1.475 0.160 -1.072; C 1.289 0.303 -2.492; H 2.702 -1.576 -1.156; H 3.561 -0.030 -1.085; H 2.757 -0.657 0.360; H 2.116 0.873 -2.932; H 1.240 -0.662 -3.021; H 0.366 0.848 -2.704"}}, {"species": "Ge(NMe2)3", "name": "tris(dimethylamido)germanium", "formula": "C6H18GeN3", "spin": "doublet", "⟨S²⟩_in_ωB97M-V": 0.757, "starts_relaxed": {"by the learned potential": 32, "by DFT, until clearly higher": 1}, "in_PBE0-D3(BJ)": {"bonds_to_the_centre": [{"ligand": "NMe2", "count": 3, "distances_Å": {"Ge–N": 1.858}, "bond_order": 0.9, "relaxed_force_constant_N_per_m": 247, "ligand's_intrinsic_charge_e": -0.27}], "angles_degrees": {"N–Ge–N": [105]}, "centre's_charge_e": {"intrinsic": 0.8, "Bader": 1.46}, "centre's_intrinsic_spin_population": 0.47, "dipole_moment_D": 0.06, "highest_filled_level_eV": -4.84, "orbital_gap_eV": 2.62, "zero_point_energy_kJ_per_mol": 644.9, "entropy_at_298_K_J_per_mol_K": 507, "strongest_harmonic_infrared_bands_[cm⁻¹,km/mol]": [[984, 304], [1237, 130], [2961, 371], [2970, 409], [3021, 236]], "atoms_Å": "Ge 0.000 0.000 0.000; C 1.467 -2.336 -0.831; N 0.511 -1.324 -1.198; C 0.576 -0.965 -2.593; H 2.510 -2.037 -1.021; H 1.364 -2.580 0.226; H 1.283 -3.248 -1.414; H -0.145 -0.178 -2.822; H 0.332 -1.833 -3.218; H 1.570 -0.608 -2.901; C -0.430 -0.677 2.765; N 0.504 -0.639 1.670; C 1.859 -0.383 2.091; H -0.461 0.261 3.341; H -0.145 -1.473 3.465; H -1.431 -0.890 2.394; H 2.211 -1.192 2.743; H 2.529 -0.337 1.229; H 1.967 0.559 2.649; C -2.592 -0.682 -1.055; N -1.858 -0.044 0.007; C -2.542 1.098 0.559; H -2.039 -1.545 -1.424; H -2.801 -0.011 -1.902; H -3.561 -1.031 -0.676; H -1.939 1.569 1.339; H -3.490 0.787 1.014; H -2.775 1.867 -0.192"}}, {"species": "H", "name": "hydrogen atom", "formula": "H", "smiles": "[H]", "spin": "doublet", "⟨S²⟩_in_ωB97M-V": 0.75}], "run_times": ["search over shapes, conformers and spins, with the learned potential OrbMol-v2, 2 runs (28 to 29 atoms): 280 to 339 s each on 4 vCPUs (AMD EPYC).", "PBE0-D3(BJ) relaxations and vibrations, in the DFT code, 2 runs (28 to 29 atoms): 183 to 199 s each on 16 vCPUs (AMD EPYC).", "single points in four functionals, with PBE0's charges and bond orders, in the DFT code, 2 runs (28 to 29 atoms): 60 to 76 s each on 16 vCPUs (AMD EPYC).", "PBE0-D3(BJ) relaxations and vibrations, in the DFT code (1 atoms): 4 s on 4 vCPUs (Intel Xeon).", "single points in four functionals, with PBE0's charges and bond orders, in the DFT code (1 atoms): 7 s on 4 vCPUs (Intel Xeon).", "CCSD(T) in a triple-zeta basis, and MP2 in a quadruple-zeta one, in the DFT code (29 atoms): 39 s on one H100.", "CCSD(T) in a triple-zeta basis, and MP2 in a quadruple-zeta one, in the DFT code (28 atoms): 80 s on one H200.", "CCSD(T) in a triple-zeta basis, and MP2 in a quadruple-zeta one, in the DFT code (1 atoms): 2 s on 4 vCPUs (AMD EPYC).", "PBE0-D3(BJ) single points of the two unrelaxed fragments, in the DFT code (28 atoms): 19 s on 8 vCPUs (AMD EPYC)."]}